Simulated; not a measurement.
{"material": "amorphous CaO on Si₃Ge", "family": "amorphous insulators on silicon, germanium and other cubic channels", "design": {"channel": "Si3Ge", "host": "Ca", "guest": null, "share": 0.1, "nitrogen": 0}, "what": "one periodic stack of amorphous CaO and Si₃Ge(001), with two interfaces", "formula": "Ca63Ge24O79Si64", "method": "A stack is periodic, with two abrupt interfaces on Si₃Ge(001), and has no native oxide, interlayer, hydrogen or fixed charge. The insulator has just enough extra anions to take the electrons of the faces' cut bonds. The channel is an unstrained, ordered cell of eight atoms, and not a random alloy. The insulator was melted and quenched between the faces by the learned potential PET-MAD, with every mass set to 25 u, under restraints that keep the channel whole, its back bonds free of anions, the anions apart and the film unpolarised. Then r²SCAN relaxed it for up to about eight steps at one k-point, with the channel's inner planes held, and lined up the two sides by the potentials at their atoms. The insulator's edges are medians over 6 cells of the glass alone, which PET-MAD quenched and r²SCAN relaxed. They are from PBE0 with 1/ε∞ of exact exchange, in one snapshot of PET-MAD's zero-point and 300 K vibrations. The channel's edges are HSE06's at r²SCAN's lattice, with the valence edge raised as spin–orbit coupling raises r²SCAN's. The code is our DFT code, but for the channel's lattice and spin–orbit shift and the glass's ε∞, which are VASP's.", "check_against_measurements": {"summary": "This method failed its check, against internal photoemission from one group on 12 channels and photoemission from seven groups on silicon. Between channels, a change in the insulator's conduction edge over the channel's valence edge was 0.68 eV off (root mean square), where 0.5 was allowed and predicting no change gives 0.70. A change of insulator was 0.69 eV off for electrons, against 0.64, and 0.87 for holes, against 0.92. Without silica, both were about twice as far off as predicting no change. Against internal photoemission, the conduction edges of insulators other than silica lay 0.5 eV too low on silicon, on average, and 0.5 eV too high on germanium. Barriers for holes were 0.7 eV too high on average, and Al₂O₃'s and HfO₂'s on silicon 0.9 to 2.3 eV too high. Nine of the alloy channels weren't compared, SiGe among them. The channel's gap, which the barrier for electrons subtracts, is unchecked, as are the density, the permittivity and the bonds.", "properties": {}}, "caveats": ["The potential feels no long-range field, and it sets where the ions near the interface end up, and so the interface's dipole. Melting eight pairs again in r²SCAN moved their mean barriers by up to 0.7 eV, and the standard errors leave that out.", "A stack has a gap if r²SCAN gives it over 0.3 eV at its one k-point. The others are averaged in, and the mean is unsound if they are the majority.", "By our own rule, a cell is partly crystallised if its cations' strongest Bragg peak is over half a perfect crystal's. Glassy ones have 0.15 to 0.4 of it, and some lie between.", "The hybrid's gaps of these glasses can miss those of real films by about 2 eV either way. Silica's is 9.9 eV against a measured 8.9 (Afanas'ev and Stesmans, 2000)."], "this_stack": {"electron_barrier_ev": 1.738, "hole_barrier_ev": 2.115, "r2scan_gap_at_one_k_point_ev": 1.118}, "mean_of_all_stacks": {"electron_barrier_ev": 1.379, "hole_barrier_ev": 2.473, "percent_with_a_gap": 90.0}, "partly_crystallised": false, "strongest_bragg_peak_of_the_cations": 0.194, "mean_atom_of_the_channel_faces": {"bonds_to_insulator_anions": 2.062, "bonds_to_insulator_cations": 0.0, "bonds_along_the_face": 0.0, "share_with_under_four_bonds": 0.0}, "largest_force_left_ev_angstrom": 0.153, "quench_ps": 13.8, "structure_from_learned_potential": {"lattice_angstrom": [[10.99, 0.0, 0.0], [0.0, 10.99, 0.0], [0.0, 0.0, 35.499]], "sites_fractional": [["Si", 0.0375, 0.0133, 0.3907], ["Si", 0.2428, 0.2195, 0.388], ["Si", 0.9861, 0.473, 0.3917], ["Si", 0.2822, 0.7661, 0.3915], ["Si", 0.4936, 0.9762, 0.3834], ["Si", 0.7798, 0.27, 0.3851], ["Si", 0.5338, 0.516, 0.3887], ["Si", 0.7376, 0.7243, 0.3895], ["Ge", 0.1279, 0.3665, 0.3519], ["Si", 0.3829, 0.1217, 0.348], ["Ge", 0.1327, 0.8661, 0.3512], ["Si", 0.3829, 0.6213, 0.3521], ["Ge", 0.6337, 0.3757, 0.3476], ["Si", 0.8901, 0.1221, 0.3505], ["Ge", 0.6333, 0.8629, 0.3473], ["Si", 0.8823, 0.6194, 0.3518], ["Si", 0.0028, 0.2499, 0.3099], ["Ge", 0.2515, 0.9988, 0.3095], ["Si", 0.0001, 0.748, 0.3116], ["Ge", 0.2516, 0.5003, 0.3121], ["Si", 0.5023, 0.2512, 0.3098], ["Ge", 0.7553, 0.0026, 0.3104], ["Si", 0.4981, 0.7454, 0.3096], ["Ge", 0.7568, 0.5048, 0.3088], ["Si", 0.1236, 0.1264, 0.2709], ["Si", 0.3764, 0.3736, 0.2709], ["Si", 0.1236, 0.6264, 0.2709], ["Si", 0.3764, 0.8736, 0.2709], ["Si", 0.6236, 0.1264, 0.2709], ["Si", 0.8764, 0.3736, 0.2709], ["Si", 0.6236, 0.6264, 0.2709], ["Si", 0.8764, 0.8736, 0.2709], ["Si", 0.9986, 0.0014, 0.233], ["Si", 0.2514, 0.2486, 0.233], ["Si", 0.9986, 0.5014, 0.233], ["Si", 0.2514, 0.7486, 0.233], ["Si", 0.4986, 0.0014, 0.233], ["Si", 0.7514, 0.2486, 0.233], ["Si", 0.4986, 0.5014, 0.233], ["Si", 0.7514, 0.7486, 0.233], ["Ge", 0.1236, 0.3736, 0.1943], ["Si", 0.3764, 0.1264, 0.1943], ["Ge", 0.1236, 0.8736, 0.1943], ["Si", 0.3764, 0.6264, 0.1943], ["Ge", 0.6236, 0.3736, 0.1943], ["Si", 0.8764, 0.1264, 0.1943], ["Ge", 0.6236, 0.8736, 0.1943], ["Si", 0.8764, 0.6264, 0.1943], ["Si", 0.9986, 0.2486, 0.1548], ["Ge", 0.2514, 0.0014, 0.1548], ["Si", 0.9986, 0.7486, 0.1548], ["Ge", 0.2514, 0.5014, 0.1548], ["Si", 0.4986, 0.2486, 0.1548], ["Ge", 0.7514, 0.0014, 0.1548], ["Si", 0.4986, 0.7486, 0.1548], ["Ge", 0.7514, 0.5014, 0.1548], ["Si", 0.1236, 0.1264, 0.1161], ["Si", 0.3764, 0.3736, 0.1161], ["Si", 0.1236, 0.6264, 0.1161], ["Si", 0.3764, 0.8736, 0.1161], ["Si", 0.6236, 0.1264, 0.1161], ["Si", 0.8764, 0.3736, 0.1161], ["Si", 0.6236, 0.6264, 0.1161], ["Si", 0.8764, 0.8736, 0.1161], ["Si", 0.9975, 0.0022, 0.0765], ["Si", 0.2479, 0.2521, 0.0765], ["Si", 0.0026, 0.495, 0.0766], ["Si", 0.2489, 0.7548, 0.079], ["Si", 0.4965, 0.0031, 0.079], ["Si", 0.7528, 0.25, 0.076], ["Si", 0.5021, 0.4962, 0.078], ["Si", 0.7581, 0.7474, 0.0798], ["Ge", 0.1203, 0.367, 0.0332], ["Si", 0.3761, 0.1277, 0.0389], ["Ge", 0.1237, 0.8702, 0.0364], ["Si", 0.3821, 0.6339, 0.0447], ["Ge", 0.6223, 0.3741, 0.034], ["Si", 0.8942, 0.1446, 0.0373], ["Ge", 0.6338, 0.8794, 0.0447], ["Si", 0.8848, 0.6303, 0.0398], ["Si", 0.0335, 0.2431, 0.9788], ["Ge", 0.2391, 0.0174, 0.9961], ["Si", 0.0257, 0.7218, 0.997], ["Ge", 0.2532, 0.5257, 0.0024], ["Si", 0.5131, 0.2219, 0.9972], ["Ge", 0.746, 0.0196, 0.0044], ["Si", 0.5187, 0.7462, 0.0088], ["Ge", 0.7348, 0.5405, 0.9989], ["Ca", 0.484, 0.1772, 0.7547], ["O", 0.7197, 0.5331, 0.4948], ["O", 0.1545, 0.7124, 0.6378], ["O", 0.3483, 0.065, 0.6463], ["O", 0.3896, 0.8733, 0.397], ["Ca", 0.4879, 0.9905, 0.9439], ["O", 0.1675, 0.2194, 0.5095], ["O", 0.4785, 0.6938, 0.5036], ["O", 0.1474, 0.7992, 0.7247], ["O", 0.3743, 0.5151, 0.6459], ["Ca", 0.3464, 0.289, 0.8322], ["Ca", 0.2235, 0.9409, 0.684], ["Ca", 0.169, 0.4874, 0.6255], ["O", 0.8377, 0.7482, 0.5589], ["O", 0.6883, 0.4702, 0.6658], ["O", 0.3122, 0.4616, 0.5072], ["O", 0.6045, 0.612, 0.7367], ["O", 0.7959, 0.5485, 0.9529], ["Ca", 0.1887, 0.3751, 0.4674], ["O", 0.0433, 0.5195, 0.4309], ["Ca", 0.6903, 0.2888, 0.8435], ["O", 0.7684, 0.4679, 0.8219], ["O", 0.2353, 0.467, 0.8129], ["O", 0.8591, 0.8121, 0.7207], ["Ca", 0.9001, 0.5587, 0.5293], ["O", 0.6235, 0.6322, 0.4015], ["O", 0.5348, 0.3131, 0.8028], ["Ca", 0.2658, 0.2228, 0.9207], ["O", 0.9907, 0.9586, 0.4302], ["O", 0.5037, 0.4408, 0.4262], ["Ca", 0.1984, 0.0716, 0.6004], ["Ca", 0.8709, 0.5125, 0.6259], ["O", 0.732, 0.5005, 0.5769], ["Ca", 0.0244, 0.7328, 0.4421], ["Ca", 0.0692, 0.7352, 0.5778], ["O", 0.6205, 0.1204, 0.9857], ["Ca", 0.9854, 0.2368, 0.6661], ["O", 0.9622, 0.7875, 0.9617], ["Ca", 0.8686, 0.9568, 0.8501], ["Ca", 0.7685, 0.7615, 0.94], ["O", 0.1115, 0.1151, 0.9794], ["Ca", 0.4912, 0.4793, 0.7023], ["O", 0.2854, 0.007, 0.9478], ["O", 0.0415, 0.7201, 0.5036], ["O", 0.5796, 0.2762, 0.4975], ["Ca", 0.5703, 0.5076, 0.6158], ["Ca", 0.6078, 0.0679, 0.5079], ["Ca", 0.8831, 0.0462, 0.6055], ["Ca", 0.3331, 0.2894, 0.5462], ["O", 0.0514, 0.6835, 0.8085], ["O", 0.6181, 0.6586, 0.9861], ["O", 0.2344, 0.6888, 0.8895], ["Ca", 0.035, 0.7214, 0.8712], ["O", 0.7185, 0.2152, 0.4227], ["Ca", 0.7211, 0.3135, 0.5621], ["O", 0.3922, 0.808, 0.6846], ["O", 0.681, 0.0038, 0.647], ["Ca", 0.8819, 0.1905, 0.768], ["O", 0.8747, 0.3748, 0.4031], ["Ca", 0.9709, 0.1424, 0.503], ["Ca", 0.3793, 0.2783, 0.6448], ["O", 0.3393, 0.5215, 0.9601], ["Ca", 0.4556, 0.8528, 0.5473], ["O", 0.031, 0.2977, 0.7874], ["Ca", 0.1733, 0.5073, 0.917], ["Ca", 0.5114, 0.4919, 0.4876], ["O", 0.9821, 0.5216, 0.8842], ["Ca", 0.9981, 0.4791, 0.8202], ["Ca", 0.9949, 0.8278, 0.7663], ["Ca", 0.8993, 0.8779, 0.5183], ["O", 0.3609, 0.0837, 0.56], ["Ca", 0.6585, 0.6569, 0.5405], ["O", 0.7749, 0.7708, 0.8761], ["Ca", 0.8982, 0.3974, 0.9252], ["O", 0.4535, 0.8814, 0.8948], ["Ca", 0.5252, 0.083, 0.5996], ["Ca", 0.7657, 0.3592, 0.4709], ["Ca", 0.9925, 0.802, 0.6715], ["O", 0.2486, 0.1306, 0.8644], ["O", 0.8353, 0.1808, 0.707], ["Ca", 0.768, 0.6325, 0.7011], ["Ca", 0.5087, 0.2314, 0.4372], ["O", 0.7929, 0.7887, 0.4263], ["Ca", 0.5687, 0.7842, 0.8553], ["O", 0.0371, 0.9266, 0.8857], ["O", 0.6983, 0.3555, 0.9039], ["Ca", 0.2564, 0.0284, 0.5104], ["O", 0.0323, 0.5216, 0.5783], ["Ca", 0.7489, 0.5593, 0.8772], ["O", 0.2116, 0.2865, 0.6013], ["Ca", 0.983, 0.9843, 0.9422], ["Ca", 0.7783, 0.002, 0.4289], ["Ca", 0.247, 0.6518, 0.6927], ["O", 0.3152, 0.5293, 0.7355], ["O", 0.8936, 0.3228, 0.5196], ["O", 0.6382, 0.9693, 0.5624], ["O", 0.8404, 0.7064, 0.6453], ["Ca", 0.712, 0.8155, 0.6085], ["O", 0.4517, 0.6923, 0.8063], ["Ca", 0.2423, 0.6482, 0.7828], ["Ca", 0.4874, 0.8173, 0.4547], ["O", 0.5018, 0.2673, 0.6972], ["Ca", 0.7319, 0.1638, 0.9248], ["O", 0.4498, 0.8268, 0.9778], ["O", 0.537, 0.6066, 0.8889], ["O", 0.1378, 0.1194, 0.4003], ["O", 0.8004, 0.0339, 0.4884], ["Ca", 0.3962, 0.7096, 0.928], ["O", 0.5495, 0.2861, 0.6053], ["O", 0.1276, 0.623, 0.9821], ["O", 0.8741, 0.2468, 0.6097], ["O", 0.2911, 0.1921, 0.7753], ["O", 0.5427, 0.712, 0.5936], ["O", 0.5708, 0.9799, 0.7371], ["Ca", 0.5057, 0.4293, 0.9251], ["O", 0.3038, 0.2653, 0.4265], ["O", 0.0324, 0.4302, 0.6663], ["O", 0.5598, 0.0165, 0.4223], ["Ca", 0.2493, 0.9356, 0.8855], ["O", 0.099, 0.3347, 0.9478], ["O", 0.9092, 0.2084, 0.955], ["O", 0.7587, 0.1117, 0.8663], ["Ca", 0.3594, 0.5685, 0.8535], ["Ca", 0.1304, 0.1257, 0.81], ["O", 0.9569, 0.0169, 0.7934], ["O", 0.0467, 0.0114, 0.6483], ["O", 0.4358, 0.9601, 0.4922], ["Ca", 0.5024, 0.9805, 0.6786], ["Ca", 0.2611, 0.6639, 0.5081], ["O", 0.0141, 0.0192, 0.5539], ["Ca", 0.5911, 0.5147, 0.7909], ["Ca", 0.2061, 0.3671, 0.758], ["O", 0.2675, 0.7819, 0.5616], ["Ca", 0.0326, 0.3174, 0.5678], ["Ca", 0.3585, 0.7236, 0.6205], ["O", 0.339, 0.3914, 0.8898], ["O", 0.2425, 0.7335, 0.4341], ["Ca", 0.6861, 0.2653, 0.666], ["Ca", 0.4988, 0.7793, 0.7459], ["O", 0.4536, 0.2426, 0.9559], ["Ca", 0.763, 0.9848, 0.7081], ["O", 0.7683, 0.9664, 0.9563]]}, "structure_after_r2scan": {"lattice_angstrom": [[10.99, 0.0, 0.0], [0.0, 10.99, 0.0], [0.0, 0.0, 35.499]], "sites_fractional": [["Si", 0.0233, 0.027, 0.3925], ["Si", 0.2379, 0.2238, 0.3873], ["Si", 0.98, 0.4673, 0.3881], ["Si", 0.2739, 0.7662, 0.3877], ["Si", 0.4846, 0.9765, 0.3846], ["Si", 0.7716, 0.2658, 0.3831], ["Si", 0.5369, 0.5172, 0.3894], ["Si", 0.7433, 0.7247, 0.3889], ["Ge", 0.1258, 0.3658, 0.3498], ["Si", 0.3799, 0.1237, 0.3483], ["Ge", 0.1197, 0.8718, 0.3526], ["Si", 0.3832, 0.621, 0.3522], ["Ge", 0.6273, 0.3751, 0.3469], ["Si", 0.8861, 0.1243, 0.349], ["Ge", 0.6308, 0.8658, 0.3492], ["Si", 0.8814, 0.6193, 0.3499], ["Si", 0.0014, 0.2489, 0.3086], ["Ge", 0.2482, 0.9984, 0.3102], ["Si", 0.999, 0.7486, 0.3107], ["Ge", 0.2527, 0.501, 0.3114], ["Si", 0.4994, 0.2495, 0.3092], ["Ge", 0.7531, 0.0009, 0.3102], ["Si", 0.499, 0.7458, 0.31], ["Ge", 0.7544, 0.5029, 0.3083], ["Si", 0.1236, 0.1264, 0.2709], ["Si", 0.3764, 0.3736, 0.2709], ["Si", 0.1236, 0.6264, 0.2709], ["Si", 0.3764, 0.8736, 0.2709], ["Si", 0.6236, 0.1264, 0.2709], ["Si", 0.8764, 0.3736, 0.2709], ["Si", 0.6236, 0.6264, 0.2709], ["Si", 0.8764, 0.8736, 0.2709], ["Si", 0.9986, 0.0014, 0.233], ["Si", 0.2514, 0.2486, 0.233], ["Si", 0.9986, 0.5014, 0.233], ["Si", 0.2514, 0.7486, 0.233], ["Si", 0.4986, 0.0014, 0.233], ["Si", 0.7514, 0.2486, 0.233], ["Si", 0.4986, 0.5014, 0.233], ["Si", 0.7514, 0.7486, 0.233], ["Ge", 0.1236, 0.3736, 0.1943], ["Si", 0.3764, 0.1264, 0.1943], ["Ge", 0.1236, 0.8736, 0.1943], ["Si", 0.3764, 0.6264, 0.1943], ["Ge", 0.6236, 0.3736, 0.1943], ["Si", 0.8764, 0.1264, 0.1943], ["Ge", 0.6236, 0.8736, 0.1943], ["Si", 0.8764, 0.6264, 0.1943], ["Si", 0.9986, 0.2486, 0.1548], ["Ge", 0.2514, 0.0014, 0.1548], ["Si", 0.9986, 0.7486, 0.1548], ["Ge", 0.2514, 0.5014, 0.1548], ["Si", 0.4986, 0.2486, 0.1548], ["Ge", 0.7514, 0.0014, 0.1548], ["Si", 0.4986, 0.7486, 0.1548], ["Ge", 0.7514, 0.5014, 0.1548], ["Si", 0.1236, 0.1264, 0.1161], ["Si", 0.3764, 0.3736, 0.1161], ["Si", 0.1236, 0.6264, 0.1161], ["Si", 0.3764, 0.8736, 0.1161], ["Si", 0.6236, 0.1264, 0.1161], ["Si", 0.8764, 0.3736, 0.1161], ["Si", 0.6236, 0.6264, 0.1161], ["Si", 0.8764, 0.8736, 0.1161], ["Si", 0.9929, 0.0057, 0.0767], ["Si", 0.244, 0.2552, 0.0771], ["Si", 0.0005, 0.4972, 0.0771], ["Si", 0.2458, 0.7577, 0.0793], ["Si", 0.4934, 0.0045, 0.0793], ["Si", 0.7485, 0.2523, 0.0758], ["Si", 0.4982, 0.499, 0.0777], ["Si", 0.7546, 0.7501, 0.0801], ["Ge", 0.1151, 0.3697, 0.0336], ["Si", 0.366, 0.1259, 0.0398], ["Ge", 0.1141, 0.8716, 0.0375], ["Si", 0.3758, 0.6363, 0.0444], ["Ge", 0.6142, 0.3733, 0.0336], ["Si", 0.8839, 0.1426, 0.0362], ["Ge", 0.6266, 0.8783, 0.0448], ["Si", 0.8784, 0.6301, 0.0409], ["Si", 0.0085, 0.2419, 0.982], ["Ge", 0.2223, 0.0193, 0.9975], ["Si", 0.0125, 0.7263, 0.9979], ["Ge", 0.2406, 0.5314, 0.0036], ["Si", 0.4998, 0.2195, 0.998], ["Ge", 0.7333, 0.0184, 0.0041], ["Si", 0.5133, 0.7463, 0.0084], ["Ge", 0.7297, 0.5382, 0.0002], ["Ca", 0.422, 0.1715, 0.7623], ["O", 0.6794, 0.5438, 0.4969], ["O", 0.0794, 0.7112, 0.6399], ["O", 0.2565, 0.0649, 0.6448], ["O", 0.3786, 0.8741, 0.3947], ["Ca", 0.4668, 0.9916, 0.9419], ["O", 0.1196, 0.2264, 0.5078], ["O", 0.4326, 0.6923, 0.5071], ["O", 0.0481, 0.816, 0.7164], ["O", 0.2946, 0.5072, 0.6478], ["Ca", 0.3, 0.2849, 0.8381], ["Ca", 0.1326, 0.9146, 0.6678], ["Ca", 0.0892, 0.4814, 0.6255], ["O", 0.8131, 0.7632, 0.5517], ["O", 0.6001, 0.4547, 0.6666], ["O", 0.2814, 0.4521, 0.5102], ["O", 0.5313, 0.6001, 0.7364], ["O", 0.7862, 0.5479, 0.9538], ["Ca", 0.1632, 0.3722, 0.4669], ["O", 0.037, 0.5097, 0.4278], ["Ca", 0.6538, 0.2869, 0.844], ["O", 0.723, 0.4734, 0.8232], ["O", 0.1905, 0.4599, 0.818], ["O", 0.7697, 0.8046, 0.7205], ["Ca", 0.871, 0.5684, 0.521], ["O", 0.6347, 0.6271, 0.4008], ["O", 0.4864, 0.3137, 0.8069], ["Ca", 0.2356, 0.2235, 0.9264], ["O", 0.9663, 0.9989, 0.4338], ["O", 0.514, 0.4431, 0.428], ["Ca", 0.1258, 0.0731, 0.5932], ["Ca", 0.7992, 0.5147, 0.62], ["O", 0.657, 0.4922, 0.576], ["Ca", 0.0242, 0.7136, 0.4357], ["Ca", 0.0127, 0.7415, 0.579], ["O", 0.6058, 0.1174, 0.9864], ["Ca", 0.8918, 0.2068, 0.6493], ["O", 0.949, 0.792, 0.9625], ["Ca", 0.8223, 0.9549, 0.8516], ["Ca", 0.7517, 0.7621, 0.9421], ["O", 0.1018, 0.122, 0.9782], ["Ca", 0.4082, 0.4746, 0.7033], ["O", 0.2645, 0.9924, 0.9498], ["O", 0.02, 0.6986, 0.496], ["O", 0.5565, 0.2727, 0.4959], ["Ca", 0.4957, 0.4906, 0.6137], ["Ca", 0.5637, 0.057, 0.5093], ["Ca", 0.8257, 0.0128, 0.5765], ["Ca", 0.2903, 0.2864, 0.5513], ["O", 0.0003, 0.6821, 0.8071], ["O", 0.6135, 0.6546, 0.9883], ["O", 0.1995, 0.6892, 0.889], ["Ca", 0.9979, 0.7214, 0.8703], ["O", 0.7106, 0.2121, 0.4212], ["Ca", 0.6864, 0.3206, 0.5475], ["O", 0.3132, 0.805, 0.6868], ["O", 0.5619, 0.0057, 0.6552], ["Ca", 0.8523, 0.1749, 0.7593], ["O", 0.8654, 0.3739, 0.3998], ["Ca", 0.9277, 0.1467, 0.492], ["Ca", 0.2883, 0.2762, 0.6464], ["O", 0.3182, 0.5249, 0.96], ["Ca", 0.3941, 0.8523, 0.55], ["O", 0.9746, 0.2941, 0.7897], ["Ca", 0.1409, 0.5098, 0.9189], ["Ca", 0.4767, 0.492, 0.4908], ["O", 0.9468, 0.522, 0.8839], ["Ca", 0.9415, 0.4788, 0.8205], ["Ca", 0.9224, 0.8223, 0.7641], ["Ca", 0.8863, 0.8608, 0.5029], ["O", 0.2992, 0.0753, 0.5597], ["Ca", 0.6219, 0.669, 0.5448], ["O", 0.741, 0.7699, 0.878], ["Ca", 0.8744, 0.393, 0.925], ["O", 0.4186, 0.8834, 0.8936], ["Ca", 0.451, 0.082, 0.6025], ["Ca", 0.7292, 0.3915, 0.4612], ["Ca", 0.8989, 0.8048, 0.6688], ["O", 0.2025, 0.1328, 0.871], ["O", 0.7633, 0.1633, 0.702], ["Ca", 0.6882, 0.6173, 0.6989], ["Ca", 0.4956, 0.2311, 0.4367], ["O", 0.8084, 0.7861, 0.4251], ["Ca", 0.5328, 0.7795, 0.8561], ["O", 0.0022, 0.9298, 0.8833], ["O", 0.6714, 0.3583, 0.9044], ["Ca", 0.1999, 0.0352, 0.5074], ["O", 0.972, 0.5262, 0.5751], ["Ca", 0.713, 0.558, 0.8798], ["O", 0.1429, 0.2861, 0.5989], ["Ca", 0.9644, 0.9899, 0.9416], ["Ca", 0.7496, 0.9987, 0.4297], ["Ca", 0.1631, 0.6604, 0.6966], ["O", 0.2341, 0.5302, 0.7378], ["O", 0.8586, 0.3404, 0.5071], ["O", 0.5835, 0.9692, 0.5673], ["O", 0.7512, 0.6997, 0.6435], ["Ca", 0.618, 0.835, 0.6188], ["O", 0.4084, 0.6844, 0.8084], ["Ca", 0.1933, 0.6368, 0.7896], ["Ca", 0.4278, 0.8133, 0.4576], ["O", 0.4127, 0.2536, 0.702], ["Ca", 0.706, 0.1676, 0.9268], ["O", 0.454, 0.8233, 0.9748], ["O", 0.5014, 0.6067, 0.891], ["O", 0.1353, 0.1223, 0.4], ["O", 0.7585, 0.0209, 0.4908], ["Ca", 0.3618, 0.7147, 0.9292], ["O", 0.4447, 0.2849, 0.6049], ["O", 0.1158, 0.6288, 0.9831], ["O", 0.8253, 0.2145, 0.5872], ["O", 0.2336, 0.1854, 0.7844], ["O", 0.4789, 0.7127, 0.596], ["O", 0.4915, 0.9777, 0.7435], ["Ca", 0.4764, 0.4284, 0.9267], ["O", 0.2942, 0.2767, 0.4257], ["O", 0.9342, 0.4011, 0.6552], ["O", 0.5377, 0.0163, 0.4254], ["Ca", 0.2176, 0.9352, 0.8863], ["O", 0.0686, 0.3418, 0.9513], ["O", 0.89, 0.2024, 0.9546], ["O", 0.7129, 0.1089, 0.8692], ["Ca", 0.327, 0.5622, 0.8563], ["Ca", 0.0707, 0.1231, 0.8185], ["O", 0.9031, 0.0119, 0.7934], ["O", 0.9597, 0.9857, 0.6314], ["O", 0.3858, 0.9585, 0.4938], ["Ca", 0.3915, 0.0009, 0.6882], ["Ca", 0.2214, 0.648, 0.5148], ["O", 0.9958, 0.0033, 0.5375], ["Ca", 0.5446, 0.5124, 0.7922], ["Ca", 0.1536, 0.3579, 0.7639], ["O", 0.2144, 0.7648, 0.5663], ["Ca", 0.9858, 0.322, 0.5583], ["Ca", 0.2962, 0.7073, 0.6238], ["O", 0.3055, 0.3896, 0.8936], ["O", 0.2356, 0.7312, 0.4304], ["Ca", 0.5946, 0.2528, 0.6715], ["Ca", 0.4369, 0.7733, 0.7473], ["O", 0.4378, 0.2384, 0.9567], ["Ca", 0.669, 0.978, 0.7104], ["O", 0.7548, 0.9672, 0.9563]]}, "definitions": "The barrier for holes is the channel's valence edge less the insulator's, and that for electrons is the insulator's conduction edge less the channel's. By our own rule, the glass's valence edge passes over one filled level for every 20 anions, which in oxides usually puts it 0.2 to 0.7 eV under the highest, and with nitrogen can put it further. Its conduction edge passes over up to as many empty levels that are spread over fewer than ten atoms.", "run_times": ["r²SCAN and HSE06 on the channel's crystal in our DFT code (8 atoms): 120 s on 16 vCPUs (Intel Xeon).", "melt, quench and vibrations of the glass with PET-MAD, 6 runs (112 atoms): 1,870 to 2,284 s each on 4 vCPUs (AMD EPYC).", "r²SCAN relaxation of the glass in our DFT code, 6 runs (112 atoms): 133 to 741 s each on 16 vCPUs (AMD EPYC).", "levels of the glass in our DFT code, once with HSE06 and twice with dielectric-dependent PBE0, 6 runs (112 atoms): 326 to 710 s each on 16 vCPUs (AMD EPYC, Intel Xeon).", "melt and quench of the insulator on the channel with PET-MAD, 10 runs (230 atoms): 826 to 1,241 s each on 16 vCPUs (AMD EPYC, Intel Xeon).", "r²SCAN relaxation of the stack in our DFT code, 10 runs (230 atoms): 203 to 537 s each on 16 vCPUs (Intel Xeon)."]}